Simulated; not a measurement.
{"title": "Co-reactant's ligand exchange, on hydroxylated hexagonal La₂O₃(0001), with 10.0 OH per nm²: first La(iPrCp)₃ binds at O–H and loses iPrCp as iPrCpH; and in this step H₂O replaces the grafted group's iPrCp with OH, releasing iPrCpH", "sort": "co-reactant's ligand exchange", "process": "Steps of this sort occur in a co-reactant's half-cycle of atomic layer deposition. These molecules and this surface are one of many combinations that were calculated for comparison, and need not be a working process.", "equation": "O–La(iPrCp)₂* + H₂O → O–La(iPrCp)(OH)* + iPrCpH", "notation": "A star marks what is bound to the surface. The atoms before a grafted atom count the surface's hydrogens that its ligands have taken, and it may be bonded to more. iPrCp is isopropylcyclopentadienyl.", "surface": "hydroxylated hexagonal La₂O₃(0001), with 10.0 OH per nm², carrying the product of O–H* + La(iPrCp)₃ → O–La(iPrCp)₂* + iPrCpH. Its La atom is bonded to one O and two OH of the face's own", "molecules": ["La(iPrCp)₃, tris(isopropylcyclopentadienyl)lanthanum", "H₂O, water", "iPrCpH, 1-isopropylcyclopentadiene"], "series": [{"series": "on several surfaces: first La(iPrCp)₃ binds at X–H and loses iPrCp as iPrCpH; and in this step H₂O replaces the grafted group's iPrCp with OH, releasing iPrCpH", "what_changes": "the surface", "here": "hydroxylated hexagonal La₂O₃(0001), with 10.0 OH per nm²"}, {"series": "on hydroxylated hexagonal La₂O₃(0001), with 10.0 OH per nm²: first LaL₃ binds at O–H and loses L as HL; and in this step H₂O replaces the grafted group's L with OH, releasing HL", "what_changes": "the ligand L", "here": "iPrCp"}], "method": {"slab": "The slab was cut from the bulk crystal, with 2 layers of five planes, of which the lowest is held. Water was split on it, at places that were sought with the learned potential PET-MAD and ranked in r²SCAN+rVV10. Its top layer is an oxyhydroxide, with one OH in twelve buried. Its back is bare and relaxed. The cell has r²SCAN+rVV10's own lattice constants. The ending has many forms. This is the lowest that a search found in this cell, and an adsorbate may bring about a lower one. For this record DFT relaxed all but the 45 held atoms of the slab's 146 (La₃₇C₁₆H₃₃O₆₀), in a periodic cell of 11.79 by 11.79 Å at 120° (1.20 nm²) that is 30 Å high.", "dft": "Plane-wave PAW DFT in our DFT code, with a cutoff of 540 eV (around which the plane waves fade out), the Γ point alone, Gaussian smearing of 0.01 eV and a dipole correction. Each gas is one molecule in a box, at the same cutoff. Structures were converged on r²SCAN+rVV10's own forces, to 0.03 eV/Å unless a doubt says otherwise, by our optimiser, in which a learned potential only chooses the next point. Each energy is then a single point with a search for lower electronic states, magnetic ones included. The values in HSE06-D3(BJ), rev-vdW-DF2, RPBE and ωB97M-V are such single points on r²SCAN+rVV10's structures, and not those methods' own minima or saddles. RPBE has no dispersion term, so can put a state that dispersion binds, as it does a large adsorbed molecule, far too high.", "search": "Paths were searched with the potential PET-MAD (PET-MAD-S 1.6, learned from r²SCAN without spin), with D3(BJ) added. From 11 choices of reacting atoms it relaxed 223 poses with the bonds half made, tried to climb from 32 of them to saddles, and drove the bonds from 20 other starts, and found 35 paths, repeats included. The choices were of these sorts: at the grafted La, with the molecule's hydrogen going straight to the iPrCp; at the grafted La, with the molecule's proton passed on by an OH bonded to three La. A second learned potential made 180 further searches for saddles and relaxed 200 poses of the adsorbed gas. 10 of the lowest paths were then tried in DFT. The record gives one that runs downhill from the gas if there is one, and otherwise the lowest, preferring those without side reactions. Each saddle has a negative curvature in DFT, and was followed down on both sides. A lower path, or another reaction altogether, may exist. Any barrier between the gas and the path's start wasn't searched for in DFT.", "zero_point_terms": "They are harmonic, from the vibrations of 15 atoms at and around the reacting bonds, with all the others held. Each is for r²SCAN+rVV10's own states, and needn't suit a method whose value is between others. None is given for a value whose free molecule isn't wholly among those atoms.", "warnings": "The optimiser's points go through the program's interface for dynamics, which can warn of a trajectory's energy whenever the search jumps to an unrelated structure. A real change of electronic state at a given structure shows against its single point, and is then listed as a doubt."}, "known_errors": ["This sort of step missed our check against measurements. Against 4 measured apparent activation energies, of silanes with silica's OH and of water with Al–CH₃, with zero-point terms added, r²SCAN+rVV10 was off by 0.27 eV on average (31% of their mean size), and too low in 2. On the same structures the error was 0.26 eV (30%) in HSE06-D3(BJ), 0.28 eV (33%) in rev-vdW-DF2, 0.48 eV (56%) in RPBE. Of 5 differences over 0.3 eV between those cases, r²SCAN+rVV10 had the right sign in 3, and was off by 0.45 eV (55%) on average. One reference was measured in supercritical CO₂, and one is our slope through two measured rates. No barrier of a metal precursor, or on a nitride, was checked. As a rough test of energies, one molecule's ligand exchanges in r²SCAN+rVV10 released this share of a whole cycle's measured heat, which includes the film's condensation: 72% for Al₂O₃.", "In 97 random steps of this kind, searched with one potential, a second search with twice the tries found a path more than 0.1 eV lower, or one with no barrier, in 16, where barriers averaged 0.9 eV. Three slower ones hadn't ended, and neither search can find a mechanism that wasn't among its routes.", "On our structures, mostly of non-metals, VASP's single points repeated 133 of r²SCAN+rVV10's barriers to 0.008 eV on average (1% of their mean size), and 159 reaction energies to 0.012 eV (1%). A finer k-mesh moved such values by under 0.01 eV on average (under 1%), and by 0.17 eV at most.", "Energies are electronic ones, extrapolated to no smearing, with no zero-point, thermal or entropy terms and no spin–orbit coupling. They hold for this slab and coverage, and the slab's size wasn't varied for this case."], "doubts": ["Some of these results are doubtful; see the notes after them."], "reacting_bonds": {"site_and_mechanism": "at the grafted La, with the molecule's hydrogen going straight to the iPrCp", "bonds_to_form": ["H148–C109", "La108–O147"], "bonds_to_break": ["O147–H148"], "bonds_free_to_break_or_stay": ["La108–C109", "La108–C110", "La108–C114", "La108–C115", "La108–C116"]}, "outcome": "One saddle was found on the path. The path's largest rise is from the adsorbed complex to the products apart.", "values": [{"quantity": "barrier"}, {"quantity": "saddle's energy from the gas"}, {"quantity": "reverse barrier"}, {"quantity": "largest rise", "definition": "Each method's own largest rise from one state to a later one, between the reactants and the products, among the states that it calculated. In r²SCAN+rVV10 it's from the adsorbed complex to the products apart.", "eV": {"r²SCAN+rVV10": 1.75, "HSE06-D3(BJ)": 1.93, "rev-vdW-DF2": 1.46, "RPBE": 0.58, "ωB97M-V": 1.75}, "agreement": "The slab's 4 methods with dispersion span 0.47 eV, or 27% of r²SCAN+rVV10's value."}, {"quantity": "adsorption energy", "definition": "The energy of the adsorbed complex less that of the reactants apart. It's negative where the gas binds, before it reacts. Only places near the reacting sites were searched.", "eV": {"r²SCAN+rVV10": -0.8, "HSE06-D3(BJ)": -0.7, "rev-vdW-DF2": -0.69, "RPBE": -0.17, "ωB97M-V": -0.74}, "agreement": "The slab's 4 methods with dispersion agree on the sign, and span 0.11 eV, or 14% of r²SCAN+rVV10's value. RPBE, without dispersion, has the same sign as r²SCAN+rVV10.", "zero_point_term_to_add_eV": {"r²SCAN+rVV10": 0.09}}, {"quantity": "reaction energy", "definition": "The energy of the products apart less that of the reactants apart. It's negative where the step releases energy. The surface after was relaxed from this path's end, and may not be in its lowest form.", "eV": {"r²SCAN+rVV10": 0.95, "HSE06-D3(BJ)": 1.23, "rev-vdW-DF2": 0.77, "RPBE": -0.24, "ωB97M-V": 1.01}, "agreement": "The slab's 4 methods with dispersion agree on the sign, and span 0.46 eV, or 48% of r²SCAN+rVV10's value. RPBE, without dispersion, has the opposite sign to r²SCAN+rVV10."}, {"quantity": "reaction energy to the lowest product found", "definition": "The same equation's energy, to the lowest product of a separate search over sites and conformers, which a learned potential proposed and DFT relaxed. No path to that product was calculated. This case's series take this value. Its route or site, before it relaxed: at the grafted La, with the molecule's proton passed on by an OH bonded to three La. In it O92 is bonded to H148, La73, La77 and La80; O147 is bonded to H149, La108, La76 and La80; H148 is bonded to O92.", "eV": {"r²SCAN+rVV10": 0.28, "HSE06-D3(BJ)": 0.61, "rev-vdW-DF2": 0.22, "RPBE": -0.53, "ωB97M-V": 0.34}, "agreement": "The slab's 4 methods with dispersion agree on the sign, and span 0.39 eV, or 139% of r²SCAN+rVV10's value. RPBE, without dispersion, has the opposite sign to r²SCAN+rVV10."}, {"quantity": "reaction energy before anything leaves", "definition": "The energy of the path's end less that of the reactants apart.", "eV": {"r²SCAN+rVV10": -0.15, "HSE06-D3(BJ)": 0.02, "rev-vdW-DF2": -0.18, "RPBE": 0.13, "ωB97M-V": -0.12}, "agreement": "The slab's 4 methods with dispersion lie on both sides of zero, and span 0.20 eV, or 133% of r²SCAN+rVV10's value. RPBE, without dispersion, has the opposite sign to r²SCAN+rVV10.", "zero_point_term_to_add_eV": {"r²SCAN+rVV10": 0.07}}, {"quantity": "desorption energy of what leaves", "definition": "The energy of the products apart less that of the path's end. It includes the surface's relaxation afterwards, and no barrier to it was searched for.", "eV": {"r²SCAN+rVV10": 1.09, "HSE06-D3(BJ)": 1.2, "rev-vdW-DF2": 0.96, "RPBE": -0.37, "ωB97M-V": 1.12}, "agreement": "The slab's 4 methods with dispersion agree on the sign, and span 0.24 eV, or 22% of r²SCAN+rVV10's value. RPBE, without dispersion, has the opposite sign to r²SCAN+rVV10."}], "states": {"about": "All of these are r²SCAN+rVV10's, unless a key names another method. An atom's number is its place in the cell, and a bonded neighbour is any atom within about 1.3 times the sum of the covalent radii, which at a saddle can be a mere contact. Energies count from the surface before the step, with any arriving gas far away. An imaginary wavenumber is from DFT's curvature along a direction that the optimiser's model gave, so its size is a lower limit. Stiff vibrations are the harmonic ones above 1300 cm⁻¹, of the atoms around the reacting bonds alone. A slab's gap and edges are those of the whole thin slab at its k-points, surface states and underside included, so they aren't the material's own. Where a molecule has no bound empty level, its LUMO is a state of its box. The dipole is the whole cell's, and is positive where its positive end is on top.", "in_order": [{"state": "the surface before the step", "is": "a minimum", "lengths_Å": {"La108–C109": 4.09, "La108–C110": 3.61, "La108–C114": 2.91, "La108–C115": 3.06, "La108–C116": 3.81}, "bonded_neighbours_Å": {"C109": "H117 1.09, C110 1.41, C116 1.42", "C110": "C114 1.41, C109 1.41, C111 1.50", "C114": "H125 1.09, C110 1.41, C115 1.42, La108 2.91", "C115": "H126 1.08, C116 1.41, C114 1.42, La108 3.06", "C116": "H127 1.08, C115 1.41, C109 1.42"}, "bader_charges_e": {"La108": 2.02, "C109": -0.15, "C110": -0.07, "C114": -0.19, "C115": -0.16, "C116": -0.12}, "gap_eV": {"r²SCAN+rVV10": 3.29, "HSE06-D3(BJ)": 3.92}, "band_edges_from_the_vacuum_eV": {"r²SCAN+rVV10": {"highest_filled": -4.96, "lowest_empty": -1.68}, "HSE06-D3(BJ)": {"highest_filled": -5.35, "lowest_empty": -1.43}}, "dipole_e_Å": -0.09}, {"state": "the arriving gas", "is": "a molecule of H₂O", "lengths_Å": {"O147–H148": 0.96}, "stiff_vibrations_per_cm": [1642, 3811, 3913], "bonded_neighbours_Å": {"O147": "H148 0.96, H149 0.96", "H148": "O147 0.96"}, "bader_charges_e": {"O147": -1.13, "H148": 0.57}, "homo_lumo_gap_eV": {"r²SCAN+rVV10": 7.22, "HSE06-D3(BJ)": 7.97}}, {"state": "the adsorbed complex", "is": "a minimum off the path, the lowest that was found with the gas whole, which may lie at another site", "energy_eV": -0.8, "lengths_Å": {"O147–H148": 0.96, "O147–La73": 2.86, "O147–La79": 3.05}, "bonded_neighbours_Å": {"La73": "O83 2.34, O67 2.36, O92 2.48, O85 2.50, O90 2.53, O101 2.60, O147 2.86", "La79": "O83 2.35, O70 2.35, O64 2.43, O87 2.54, O99 2.54, O91 2.61, O147 3.05, H105 2.63", "O147": "H148 0.96, H149 1.00, La73 2.86, La79 3.05", "H148": "O147 0.96"}, "bader_charges_e": {"La73": 2.16, "La79": 2.16, "O147": -1.24, "H148": 0.58, "sum over the atoms from the gas": -0.04}, "gap_eV": {"r²SCAN+rVV10": 3.38, "HSE06-D3(BJ)": 3.99}, "dipole_e_Å": -0.01, "other_bonds_since_the_reactants": "La73–O147 and La79–O147 formed"}, {"state": "the path's start", "is": "a minimum", "energy_eV": -0.46, "lengths_Å": {"H148–C109": 2.19, "La108–O147": 3.92, "O147–H148": 0.98, "La108–C109": 3.59, "La108–C110": 4.28, "La108–C114": 4.13, "La108–C115": 3.36, "La108–C116": 2.95}}, {"state": "the saddle", "is": "a saddle", "energy_eV": -0.01, "lengths_Å": {"H148–C109": 1.29, "La108–O147": 2.79, "O147–H148": 1.37, "La108–C109": 3.65, "La108–C110": 4.42, "La108–C114": 4.33, "La108–C115": 3.57, "La108–C116": 3.11}, "angles_deg": {"O147–H148–C109": 174, "La108–C109–H148": 51, "H148–O147–La108": 85, "C109–La108–O147": 47, "C110–La108–O147": 51, "C114–La108–O147": 68, "C115–La108–O147": 81, "C116–La108–O147": 70}, "imaginary_wavenumber_per_cm": 685, "bonded_neighbours_Å": {"C109": "H117 1.09, H148 1.29, C110 1.46, C116 1.46", "C110": "C114 1.38, C109 1.46, C111 1.50", "C114": "H125 1.09, C110 1.38, C115 1.44", "C115": "H126 1.08, C116 1.37, C114 1.44", "C116": "H127 1.08, C115 1.37, C109 1.46, La108 3.11", "O147": "H149 0.96, La108 2.79", "H148": "C109 1.29"}, "bader_charges_e": {"La108": 2.04, "C109": -0.18, "C110": -0.05, "C114": -0.11, "C115": -0.08, "C116": -0.14, "O147": -1.22, "H148": 0.38}, "gap_eV": {"r²SCAN+rVV10": 3.73, "HSE06-D3(BJ)": 4.37}, "dipole_e_Å": 0.24}, {"state": "the path's end", "is": "a minimum", "energy_eV": -0.15, "lengths_Å": {"H148–C109": 1.12, "La108–O147": 2.56, "O147–H148": 2.03, "La108–C109": 3.72, "La108–C110": 4.61, "La108–C114": 4.63, "La108–C115": 3.83, "La108–C116": 3.2}, "bonded_neighbours_Å": {"C109": "H117 1.10, H148 1.12, C116 1.49, C110 1.50", "C110": "C114 1.36, C109 1.50, C111 1.50", "C114": "H125 1.09, C110 1.36, C115 1.46", "C115": "H126 1.08, C116 1.35, C114 1.46", "C116": "H127 1.08, C115 1.35, C109 1.49, La108 3.20", "O147": "H149 0.96, La108 2.56", "H148": "C109 1.12"}, "bader_charges_e": {"La108": 2.06, "C109": -0.05, "C110": -0.04, "C114": -0.07, "C115": -0.05, "C116": -0.11, "O147": -1.28, "H148": 0.14}, "gap_eV": {"r²SCAN+rVV10": 3.03, "HSE06-D3(BJ)": 3.85}, "dipole_e_Å": 0.37}, {"state": "the surface after the step", "is": "a minimum", "lengths_Å": {"La108–O147": 2.47}, "stiff_vibrations_per_cm": [3850], "bonded_neighbours_Å": {"O147": "H149 0.96, La108 2.47"}, "bader_charges_e": {"La108": 2.07, "O147": -1.3}, "gap_eV": {"r²SCAN+rVV10": 3.52, "HSE06-D3(BJ)": 4.09}, "band_edges_from_the_vacuum_eV": {"r²SCAN+rVV10": {"highest_filled": -5.02, "lowest_empty": -1.49}, "HSE06-D3(BJ)": {"highest_filled": -5.46, "lowest_empty": -1.37}}, "dipole_e_Å": 0.2}, {"state": "the leaving gas", "is": "a molecule of C₈H₁₂", "lengths_Å": {"H148–C109": 1.1}, "bonded_neighbours_Å": {"C109": "H117 1.10, H148 1.10, C116 1.50, C110 1.50", "C110": "C114 1.35, C111 1.50, C109 1.50", "C114": "H125 1.08, C110 1.35, C115 1.46", "C115": "H126 1.08, C116 1.35, C114 1.46", "C116": "H127 1.08, C115 1.35, C109 1.50", "H148": "C109 1.10"}, "bader_charges_e": {"C109": 0.01, "C110": -0.05, "C114": -0.05, "C115": -0.04, "C116": -0.05, "H148": 0.02}, "homo_lumo_gap_eV": {"r²SCAN+rVV10": 3.97, "HSE06-D3(BJ)": 4.78}}]}, "structures": {"about": "Positions in Å of the reacting groups and the atoms that hold them, with the vacuum along +z. The slab is periodic in its plane, so two bonded atoms may be printed a cell apart. The minima and saddles are r²SCAN+rVV10's.", "the path's start": "La108 0.09 8.35 19.05; C109 0.65 11.40 20.87; C110 1.50 12.24 20.12; C111 1.34 13.73 19.93; C112 0.01 14.14 19.28; C113 1.52 14.47 21.26; C114 2.66 11.49 19.81; C115 2.54 10.20 20.39; C116 1.30 10.15 21.05; H117 -0.21 11.73 21.45; H118 2.14 14.07 19.26; H119 -0.83 13.88 19.93; H120 -0.13 13.65 18.32; H121 -0.02 15.23 19.12; H122 2.48 14.22 21.72; H123 0.73 14.19 21.96; H124 1.49 15.55 21.12; H125 3.54 11.86 19.30; H126 3.30 9.43 20.38; H127 0.96 9.35 21.71; O147 -2.21 11.49 19.51; H148 -1.29 11.48 19.84; H149 -2.75 11.29 20.28", "the saddle": "La108 -0.08 8.41 19.06; C109 0.97 11.26 21.08; C110 1.87 12.15 20.36; C111 1.68 13.64 20.24; C112 0.35 14.02 19.57; C113 1.79 14.32 21.60; C114 2.93 11.40 19.90; C115 2.80 10.05 20.38; C116 1.65 9.97 21.12; H117 0.46 11.62 21.97; H118 2.49 14.03 19.62; H119 -0.50 13.67 20.17; H120 0.24 13.59 18.57; H121 0.28 15.11 19.48; H122 2.71 14.05 22.11; H123 0.95 14.04 22.25; H124 1.78 15.41 21.49; H125 3.78 11.77 19.33; H126 3.51 9.25 20.21; H127 1.31 9.11 21.69; O147 -1.22 10.90 19.60; H148 -0.07 11.13 20.32; H149 -1.89 10.88 20.29", "the path's end": "La108 -0.16 8.48 19.06; C109 1.48 11.03 21.22; C110 2.48 11.95 20.58; C111 2.39 13.44 20.63; C112 1.15 14.00 19.93; C113 2.43 13.95 22.08; C114 3.46 11.19 20.04; C115 3.21 9.78 20.32; C116 2.06 9.67 21.03; H117 1.27 11.27 22.26; H118 3.29 13.84 20.14; H119 0.24 13.60 20.38; H120 1.12 13.75 18.87; H121 1.14 15.09 20.02; H122 3.25 13.50 22.64; H123 1.49 13.72 22.59; H124 2.56 15.04 22.08; H125 4.34 11.56 19.51; H126 3.86 8.96 20.05; H127 1.65 8.76 21.46; O147 -1.16 10.78 19.57; H148 0.49 11.12 20.69; H149 -1.81 10.87 20.28"}, "notes_on_the_results": {"doubts": ["In the adsorbed complex, from which the barrier counts, the gas is bonded to La73 and not to the reacting site. It binds there by 0.80 eV in r²SCAN+rVV10, so much of that value may be its release, and not the reaction's own barrier.", "This path's product lies 0.7 eV above the lowest that was found in r²SCAN+rVV10, so the rise to it is this path's alone, and the step's may be far lower."]}, "run_times": ["search for the lowest product with the learned potential PET-MAD and D3(BJ), 2 runs (149 to 166 atoms): 531 to 1,661 s each on 16 vCPUs (AMD EPYC, Intel Xeon).", "first guesses at the step's saddles with the learned potential PET-MAD and D3(BJ), 2 runs (149 to 166 atoms): 913 to 1,249 s each on 16 vCPUs (AMD EPYC).", "relaxations with a learned potential, and not DFT, 3 runs (129 to 149 atoms): 33 to 78 s each on one shared H100.", "checks of the proposed structures with the learned potential PET-MAD and D3(BJ), 3 runs (149 to 166 atoms): 114 to 551 s each on 8 vCPUs (AMD EPYC).", "r²SCAN+rVV10 relaxation in our DFT code, with the learned potential PET-MAD choosing the steps, 15 runs (108 to 149 atoms): 58 to 274 s each on 16 vCPUs (AMD EPYC, Intel Xeon).", "r²SCAN+rVV10 single point in our DFT code, with a search for lower electronic states, 18 runs (108 to 149 atoms): 65 to 287 s each on 16 vCPUs (AMD EPYC, AMD EPYC 9755, Intel Xeon).", "r²SCAN+rVV10 relaxation of a molecule in our DFT code, with the learned potential PET-MAD choosing the steps (58 atoms): 54 s on 16 vCPUs (AMD EPYC).", "r²SCAN+rVV10 single point of a molecule in our DFT code, with a search for lower electronic states (58 atoms): 45 s on 16 vCPUs (AMD EPYC).", "search for the step's paths with the learned potential PET-MAD and D3(BJ) (149 atoms): 9,935 s on 16 vCPUs (AMD EPYC).", "searches for saddles and their ends with a learned potential, and not DFT, 3 runs (149 atoms): 44 to 640 s each on one shared H100.", "turning groups about their bonds, with no energies: 4 s on 4 vCPUs (AMD EPYC).", "r²SCAN+rVV10 relaxation of a molecule in our DFT code, with the learned potential PET-MAD choosing the steps, 3 runs (3 to 20 atoms): 12 to 31 s each on 8 vCPUs (AMD EPYC).", "r²SCAN+rVV10 single point of a molecule in our DFT code, with a search for lower electronic states, 3 runs (3 to 20 atoms): 15 to 128 s each on 8 vCPUs (AMD EPYC, AMD EPYC 9755).", "r²SCAN+rVV10 search for saddles and their ends in our DFT code, with the learned potential PET-MAD choosing the steps, 3 runs (149 atoms): 503 to 3,073 s each on 16 vCPUs (AMD EPYC, Intel Xeon).", "rev-vdW-DF2 single point in our DFT code, with a search for lower electronic states, 2 runs (129 to 146 atoms): 156 to 187 s each on 16 vCPUs (Intel Xeon).", "RPBE single point in our DFT code, with a search for lower electronic states, 2 runs (129 to 146 atoms): 69 to 88 s each on 16 vCPUs (AMD EPYC, Intel Xeon).", "HSE06-D3(BJ) single point in our DFT code, with a search for lower electronic states, 2 runs (129 to 146 atoms): 18 to 19 s each on one H100.", "ωB97M-V single point in our DFT code, with a search for lower electronic states, 2 runs (129 to 146 atoms): 38 to 42 s each on one H100.", "rev-vdW-DF2 single point of a molecule in our DFT code, with a search for lower electronic states, 2 runs (3 to 20 atoms): 11 to 32 s each on 8 vCPUs (AMD EPYC, AMD EPYC 9755).", "RPBE single point of a molecule in our DFT code, with a search for lower electronic states, 2 runs (3 to 20 atoms): 6 to 17 s each on 8 vCPUs (AMD EPYC, AMD EPYC 9755).", "HSE06-D3(BJ) single point of a molecule in our DFT code, with a search for lower electronic states (3 atoms): 12 s on 8 vCPUs (AMD EPYC).", "ωB97M-V single point of a molecule in our DFT code, with a search for lower electronic states (3 atoms): 34 s on 8 vCPUs (AMD EPYC).", "HSE06-D3(BJ) single point of a molecule in our DFT code, with a search for lower electronic states (20 atoms): 12 s on one H100.", "ωB97M-V single point of a molecule in our DFT code, with a search for lower electronic states (20 atoms): 17 s on one H100.", "rev-vdW-DF2 single points on 4 structures in our DFT code, with a search for lower electronic states (149 atoms): 250 s on 16 vCPUs (AMD EPYC).", "RPBE single points on 4 structures in our DFT code, with a search for lower electronic states (149 atoms): 296 s on 16 vCPUs (AMD EPYC).", "HSE06-D3(BJ) single points on 4 structures in our DFT code, with a search for lower electronic states (149 atoms): 67 s on one H100.", "ωB97M-V single points on 4 structures in our DFT code, with a search for lower electronic states (149 atoms): 156 s on one H100.", "r²SCAN+rVV10 force constants by finite differences in our DFT code, 5 runs (129 to 149 atoms): 154 to 1,754 s each on 16 vCPUs (AMD EPYC, AMD EPYC 9755).", "r²SCAN+rVV10 force constants by finite differences in our DFT code, 2 runs (3 to 20 atoms): 35 to 695 s each on 8 vCPUs (AMD EPYC, AMD EPYC 9755)."]}